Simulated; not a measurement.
{"formula": "C5H11ClN4O", "space_group": "P2_1", "property": "band gap", "method": {"name": "HSE06, without phonons or spin–orbit coupling, but for the values that name the coupling", "program": "dft", "known_error": "In our tests on crystals of molecules or rare-gas atoms, HSE06's gap was 2 to 4.6 eV narrower than our G₀W₀'s and 3.8 narrower than one measured band gap, though 0.3 above one edge of absorption."}, "notes": ["Coordinates of k are in the reciprocal axes of the conventional cell."], "values": {"band_gap_eV": 5.32, "gap_type": "indirect", "valence_top_at": "Γ", "conduction_bottom_at": "zone-boundary point k = (0.5, 0, −0.5)", "least_direct_gap_eV": 5.4, "least_direct_gap_at": "zone-boundary point k = (0.5, 0, 0)", "band_gap_with_spin_orbit_eV": 5.32}, "structure": {"cell": {"a": 5.097, "b": 10.396, "c": 7.301, "beta": 94.87}, "sites": [["C", "2a", 0.0583, 0, 0.4636], ["C", "2a", 0.053, 0.6351, 0.5569], ["C", "2a", 0.0702, 0.5315, 0.8598], ["C", "2a", 0.0742, 0.4321, 0.7059], ["C", "2a", 0.1735, 0.0202, 0.0368], ["H", "2a", -0.005, 0.4566, 0.4083], ["H", "2a", 0.0294, 0.8446, 0.261], ["H", "2a", 0.0759, 0.2073, 0.5106], ["H", "2a", 0.0865, 0.2166, 0.2087], ["H", "2a", 0.1774, 0.9244, 0.9755], ["H", "2a", 0.2431, 0.7126, 0.7958], ["H", "2a", 0.243, 0.5262, 0.9578], ["H", "2a", 0.2505, 0.6413, 0.5111], ["H", "2a", 0.2775, 0.4089, 0.6819], ["H", "2a", 0.3497, 0.0311, 0.1316], ["H", "2a", 0.416, 0.9467, 0.5525], ["O", "2a", 0.3362, 0.0049, 0.4582], ["N", "2a", 0.0729, 0.66, 0.7609], ["N", "2a", 0.1622, 0.1183, 0.8903], ["N", "2a", 0.3728, 0.1585, 0.8453], ["N", "2a", 0.4478, 0.7053, 0.2084], ["Cl", "2a", 0.4214, 0.3359, 0.2217]], "relaxed_in": "r²SCAN+rVV10", "starting_structure": "a measured one from the Crystallography Open Database"}, "ground_state": {"method": "r²SCAN+rVV10", "program": "dft", "energy_above_hull_meV_per_atom": 266, "band_gap_eV": 4.19, "magnetic_order": "none"}, "notes_on_the_results": {"notes": ["Spin–orbit coupling doesn't change the gap in r²SCAN on this structure, and so is taken not to change HSE06's."]}, "run_times": {"this_property": ["HSE06 single point with band energies (44 atoms, 12 k-points, bands at 4 k-points): 17 s on 16 vCPUs (AMD EPYC).", "r²SCAN single point, 2 runs (44 atoms): 8 s (36 k-points) and 16 s (108 k-points) on 16 vCPUs (AMD EPYC).", "r²SCAN single point with band energies, 2 runs (44 atoms, 36 k-points): 9 s (bands at 10 k-points) and 13 s (bands at 77 k-points) on 16 vCPUs (AMD EPYC).", "r²SCAN+SOC single point with band energies (44 atoms, 36 k-points, with a search for the band edges over many further k-points): 1.7 min on 16 vCPUs (AMD EPYC).", "Together these used 43 vCPU-minutes.", "Of these, the runs added for a study of the band edges with spin–orbit coupling (methods run: r²SCAN, r²SCAN+SOC) used 39 vCPU-minutes.", "A calculation may also rest on runs that weren't added for it."]}}